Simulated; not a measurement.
{"material": "amorphous Al₆₃Si₂₇B₁₀ oxide", "family": "silicate glasses and oxynitrides", "design": {"base": "Al", "second": "Si", "second_percent": 27, "third": "B", "third_percent": 10, "fourth": null, "fourth_percent": 0, "nitrogen": 0}, "nominal_atomic_percent": {"Al": 23.91, "B": 3.8, "O": 62.05, "Si": 10.25}, "method": "One cell of this glass, which learned potentials quenched from the melt and DFT then relaxed. One cell's values scatter about the glass's. Springs kept the hot anions from pairing. So fast a quench leaves more disorder than a real glass has, and the composition may really crystallise or unmix. VASP then calculated the cells in r²SCAN+rVV10 at one k-point, without spin. A cell counts as relaxed if no force is over 0.15 eV/Å. A learned potential proposes how the ions follow a strain or a field, and directions in which it slides are pinned. That can leave one cell's modulus a fifth too high. The moduli are Voigt's averages, an upper bound. Neighbours are counted within 1.32 times the cation's usual distance to its three nearest anions, and their means are over the cations. The mean bond length averages each kind of bond's median. The formation energy is from the elements' crystals and molecules, whose runs had their own cutoff and k-meshes, with no correction. The electrons' responses are plain r²SCAN's. The spectrum is of independent electrons on a finer mesh, with the empty bands raised by HSE06's shift. Tauc's line is fitted where α is 30,000 to 200,000 per cm, and no gap is given where it ends well below the cells' lowest transitions. The index is at 633 nm, from ε∞ in a finite field, with that spectrum's dispersion.", "check_against_measurements": {"summary": "Against measurements on dense films and bulk glasses of oxides and oxynitrides, this method's mean error, and its root-mean-square error in a change, were: density 1% low and 5% (45 cases); Young's modulus 18% low and 21% (29 cases); index 1% high and 3% (34 cases); dielectric constant κ 3% low and 37% (76 cases); Tauc gap 13% low and 23% (31 cases, and 1 with no value). Over amorphous materials of all sorts, they were 1% high and 2% for 50 bond lengths, and 1% high and 13% for 53 coordination numbers. No formation energy or thermal conductivity was compared.", "properties": {"density": {"bar": "met", "least_change_taken_as_resolved": "12%"}, "Young's modulus": {"bar": "missed, with an error in a change of 21% (23% among films), against a bar of 11% and 64% for predicting no change", "least_change_taken_as_resolved": "26%"}, "refractive index": {"bar": "missed, with an error in a change of 4.1% among films, against a bar of 3.5% and 19% for predicting no change", "least_change_taken_as_resolved": "7%"}, "dielectric constant κ": {"bar": "missed, with an error in a change of 37% (45% among films), against a bar of 15% and 90% for predicting no change", "least_change_taken_as_resolved": "45%"}, "Tauc gap": {"bar": "missed, with an error in a change of 23%, against a bar of 9% and 39% for predicting no change", "least_change_taken_as_resolved": "26%"}, "mean bond length": {"bar": "missed, with an error in a change of 2.7% among films, against a bar of 2% and 22% for predicting no change", "least_change_taken_as_resolved": "4%"}, "mean coordination number": {"bar": "missed, with an error in a change of 13% (15% among films), against a bar of 10% and 69% for predicting no change", "least_change_taken_as_resolved": "17%"}}}, "atoms_in_the_cell": {"Al": 24, "B": 4, "O": 62, "Si": 10}, "density_g_per_cm3": 2.98, "youngs_modulus_gpa": 123.247, "mean_coordination": 4.342, "mean_bond_length_angstrom": 1.74, "formation_energy_ev_per_atom": -3.024, "static_dielectric_constant": 8.046, "refractive_index": 1.64, "tauc_gap_ev": 6.289, "bulk_modulus_gpa": 93.16, "shear_modulus_gpa": 48.162, "electronic_dielectric_constant": 2.652, "hse06_gap_between_levels_at_gamma_ev": 5.452, "failures": [], "structure_from_the_learned_potential": {"cubic_cell_side_angstrom": 10.434, "positions_angstrom": {"Al": [[7.018, 7.08, 5.029], [6.625, 1.979, 3.149], [5.086, 9.4, 4.021], [2.927, 0.108, 5.794], [9.942, 3.098, 7.232], [8.597, 5.461, 6.74], [10.25, 5.974, 1.696], [2.208, 8.149, 4.156], [3.39, 4.785, 7.964], [9.189, 8.803, 3.626], [5.135, 1.36, 9.789], [2.533, 10.217, 8.833], [0.839, 6.133, 6.933], [9.887, 0.353, 8.843], [5.206, 4.919, 2.99], [3.141, 7.171, 9.127], [7.585, 2.811, 8.599], [8.602, 1.803, 0.647], [3.27, 2.457, 4.416], [2.485, 5.527, 0.816], [7.332, 4.936, 0.408], [6.246, 10.094, 1.618], [0.343, 0.894, 4.349], [4.642, 1.884, 7.347]], "B": [[9.33, 5.604, 4.03], [6.507, 9.743, 6.397], [5.198, 8.917, 8.312], [0.122, 8.417, 5.414]], "O": [[7.578, 0.122, 6.378], [1.952, 9.175, 10.228], [4.189, 3.502, 7.324], [8.353, 5.819, 4.974], [1.035, 4.621, 1.932], [3.538, 9.183, 4.807], [8.24, 3.888, 7.41], [3.758, 1.088, 8.71], [4.875, 2.637, 0.453], [4.454, 6.263, 8.07], [3.439, 2.213, 2.703], [2.311, 2.898, 0.31], [6.187, 8.027, 8.641], [7.652, 7.879, 3.456], [2.717, 6.448, 4.02], [3.426, 7.181, 0.497], [3.899, 8.763, 8.675], [1.086, 0.92, 9.301], [9.81, 1.744, 5.836], [5.802, 6.436, 3.823], [8.906, 0.046, 10.34], [9.934, 6.624, 3.342], [1.779, 3.869, 4.368], [9.228, 8.327, 5.388], [9.642, 4.314, 3.733], [6.213, 3.574, 2.696], [9.032, 1.772, 8.317], [0.799, 3.334, 8.489], [5.515, 10.344, 0.114], [5.548, 9.89, 7.376], [7.339, 8.615, 1.126], [4.243, 1.378, 5.685], [1.989, 1.234, 4.836], [1.158, 6.85, 0.978], [9.054, 0.168, 4.106], [2.307, 8.702, 2.496], [10.311, 4.723, 6.432], [9.762, 9.015, 1.988], [7.358, 2.12, 4.725], [8.858, 5.488, 0.912], [0.729, 9.348, 4.505], [1.056, 7.487, 5.749], [2.467, 5.381, 6.478], [6.268, 6.012, 1.497], [4.146, 4.239, 4.501], [7.63, 3.154, 10.341], [6.233, 8.812, 5.373], [7.51, 1.116, 1.833], [2.126, 10.026, 7.165], [5.656, 0.429, 3.241], [6.733, 5.428, 9.238], [5.346, 8.564, 2.469], [2.668, 5.321, 9.471], [0.318, 2.098, 3.06], [1.353, 7.221, 8.406], [9.502, 7.915, 10.048], [6.887, 6.361, 6.763], [10.047, 9.314, 7.978], [6.118, 1.926, 8.372], [10.169, 2.467, 0.419], [3.756, 4.633, 1.733], [9.561, 6.698, 7.66]], "Si": [[3.607, 2.993, 1.323], [6.089, 6.458, 8.219], [0.591, 3.648, 3.186], [10.224, 7.858, 8.599], [0.999, 2.481, 9.865], [8.879, 8.988, 0.663], [6.488, 7.376, 2.375], [2.801, 5.11, 4.863], [8.376, 1.07, 5.307], [2.19, 8.184, 1.02]]}}, "structure_relaxed_by_dft": {"cubic_cell_side_angstrom": 10.305, "positions_angstrom": {"Al": [[6.916, 7.104, 5.028], [6.541, 2.043, 2.861], [5.028, 9.456, 4.01], [2.855, 0.006, 5.741], [9.797, 3.104, 7.162], [8.538, 5.458, 6.604], [10.079, 5.846, 1.654], [2.145, 8.039, 4.056], [3.325, 4.655, 7.736], [9.022, 8.822, 3.568], [5.12, 1.269, 9.594], [2.525, 9.975, 8.729], [0.881, 6.096, 6.785], [9.71, 0.378, 8.595], [5.156, 4.953, 2.866], [3.208, 7.02, 8.996], [7.359, 3.142, 8.558], [8.534, 1.694, 0.465], [3.267, 2.472, 4.619], [2.454, 5.362, 0.77], [7.077, 4.669, 0.732], [6.133, 9.953, 1.498], [0.344, 0.941, 4.411], [4.529, 1.826, 7.2]], "B": [[9.217, 5.568, 3.956], [6.441, 9.678, 6.481], [5.364, 8.901, 8.853], [0.098, 8.405, 5.362]], "O": [[7.367, 0.354, 6.259], [1.798, 9.054, 10.095], [3.679, 3.26, 6.822], [8.222, 5.797, 4.881], [1.059, 4.518, 1.867], [3.462, 9.063, 4.663], [8.118, 3.896, 7.209], [3.714, 1.03, 8.581], [4.834, 2.083, 0.762], [4.475, 6.077, 7.931], [3.342, 2.169, 2.884], [2.363, 2.701, 0.297], [6.159, 7.718, 9.032], [7.516, 7.888, 3.442], [2.745, 6.387, 3.805], [3.348, 7.029, 0.52], [3.948, 8.64, 8.781], [1.063, 0.888, 9.033], [9.61, 1.814, 5.779], [5.73, 6.416, 3.803], [8.794, 10.28, 10.097], [9.844, 6.577, 3.277], [1.807, 3.882, 4.336], [9.072, 8.309, 5.324], [9.539, 4.268, 3.662], [6.322, 3.724, 2.319], [8.831, 1.866, 8.32], [0.804, 3.337, 8.398], [5.591, 9.958, 10.07], [5.828, 9.663, 7.672], [7.24, 8.487, 1.115], [4.336, 1.106, 5.598], [1.935, 1.342, 5.086], [1.08, 6.685, 0.867], [8.883, 0.275, 4.029], [2.134, 8.612, 2.424], [10.237, 4.683, 6.308], [9.646, 8.947, 1.948], [7.216, 2.285, 4.457], [8.602, 5.385, 1.032], [0.719, 9.383, 4.518], [1.027, 7.413, 5.559], [2.524, 5.461, 6.316], [6.02, 6.04, 1.455], [4.214, 4.238, 4.386], [7.499, 3.046, 10.296], [6.103, 8.804, 5.396], [7.398, 1.032, 1.639], [2.161, 9.644, 7.092], [5.565, 0.533, 3.075], [6.612, 5.032, 9.145], [5.224, 8.562, 2.429], [2.709, 5.143, 9.306], [0.408, 2.038, 3.058], [1.418, 7.116, 8.278], [9.381, 7.753, 9.898], [6.877, 6.388, 6.792], [9.908, 9.188, 7.789], [5.9, 2.193, 8.267], [10.104, 2.377, 0.457], [3.766, 4.437, 1.636], [9.507, 6.628, 7.533]], "Si": [[3.542, 2.77, 1.427], [6.083, 6.307, 8.261], [0.634, 3.591, 3.164], [10.166, 7.771, 8.483], [1.013, 2.396, 9.717], [8.776, 8.844, 0.623], [6.362, 7.364, 2.357], [2.855, 5.11, 4.727], [8.164, 1.228, 5.159], [2.071, 8.027, 0.976]]}}, "run_times": ["melt and quench on the learned potential PET-MAD-S 1.6 (with VASP's single points, to correct its pressure), 6 runs (98 to 100 atoms): 4,130 to 4,429 s each on 4 vCPUs (AMD EPYC).", "r²SCAN+rVV10 relaxation in VASP, 6 runs (98 to 100 atoms): 281 to 1,185 s each on 16 vCPUs (AMD EPYC, Intel Xeon).", "r²SCAN response to a field in VASP, 4 runs (98 to 100 atoms): 886 to 1,063 s each on 16 vCPUs (AMD EPYC).", "r²SCAN+rVV10 force constants in VASP, 4 runs (98 to 100 atoms): 498 to 655 s each on 16 vCPUs (AMD EPYC, Intel Xeon).", "r²SCAN+rVV10 elastic constants in VASP, 6 runs (98 to 100 atoms): 412 to 869 s each on 16 vCPUs (AMD EPYC, Intel Xeon).", "HSE06 levels in VASP, 4 runs (98 to 100 atoms): 75 to 205 s each on 16 vCPUs (AMD EPYC, Intel Xeon).", "r²SCAN optical spectrum in VASP, 4 runs (98 to 100 atoms): 246 to 509 s each on 16 vCPUs (AMD EPYC, Intel Xeon)."]}